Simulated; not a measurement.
{"formula": "HgO", "space_group": "P3_221", "property": "Seebeck coefficient against doping and temperature", "of": {"carriers": "electrons"}, "method": {"name": "Boltzmann equation at a constant relaxation time, on r²SCAN's bands with spin–orbit coupling and without rVV10", "program": "The DFT code and BoltzTraP2 26.3.1", "known_error": "In our only tests with gaps over 1 eV in r²SCAN, on three oxides and TiCoSb, whose gaps reach 2.2 eV, it fell short of all 14 measured coefficients, typically by a third. Our checks add no k-points between the lines that a note describes, so a value can occasionally be off by several times what they show, above all where many bands cross near an edge, as in a supercell."}, "notes": ["Each mass is that of one parabolic band with as many electrons and the same conductivity or Seebeck coefficient.", "The values without an axis are for grains of all orientations side by side.", "While one sign of carrier conducts, the coefficient depends on how the relaxation time changes with energy, and not on its length. The second set of values has scattering in proportion to the density of states, which in doped crystals missed measurements by more, nearly always falling short, and sometimes had the wrong sign.", "The highest power factor is sought among the dopings of 10¹⁷ to 10²¹ per cm³ that give the coefficient the carriers' own sign, and leave the Fermi level within 0.5 eV of the gap.", "Doping only moves the Fermi level in the static crystal's bands, which is crude at 10²¹ per cm³. Phonon drag and polarons are left out, and whether the crystal can be so doped or so heated isn't calculated.", "The remaining notes are on the crystal's structure and ground state.", "The gap in r²SCAN+rVV10 is typically 20 to 30% too narrow, by our tests."], "values": {"net_doping_per_cm3": [1e+18, 1e+19, 1e+20, 1e+21], "seebeck_coefficient_microvolt_per_K": {"300 K": [-587, -389, -191, -35], "600 K": [-649, -450, -251, -68], "900 K": [-683, -486, -287, -95]}, "seebeck_coefficient_with_scattering_by_density_of_states_microvolt_per_K": {"300 K": [-582, -383, -188, -32], "600 K": [-645, -446, -248, -62], "900 K": [-678, -480, -281, -86]}, "seebeck_coefficient_by_axis_microvolt_per_K": {"a": {"300 K": [-602, -404, -205, -39], "600 K": [-664, -466, -266, -74], "900 K": [-698, -500, -300, -102]}, "c": {"300 K": [-580, -381, -183, -32], "600 K": [-639, -440, -242, -62], "900 K": [-673, -476, -277, -88]}}, "conductivity_over_relaxation_time_1e18_per_ohm_m_s": {"300 K": [0.022, 0.22, 2.3, 31], "600 K": [0.025, 0.25, 2.6, 31], "900 K": [0.027, 0.27, 2.8, 32]}, "conductivity_over_relaxation_time_by_axis_1e18_per_ohm_m_s": {"a": {"300 K": [0.011, 0.11, 1.2, 21], "600 K": [0.014, 0.14, 1.5, 22], "900 K": [0.017, 0.17, 1.7, 22]}, "c": {"300 K": [0.043, 0.43, 4.5, 50], "600 K": [0.046, 0.46, 4.7, 50], "900 K": [0.048, 0.48, 4.8, 50]}}, "undoped_seebeck_coefficient_microvolt_per_K": {"900 K": -416}, "undoped_seebeck_coefficient_with_scattering_by_density_of_states_microvolt_per_K": {"900 K": -880}, "undoped_seebeck_coefficient_by_axis_microvolt_per_K": {"a": {"900 K": -304}, "c": {"900 K": -508}}, "undoped_conductivity_over_relaxation_time_1e18_per_ohm_m_s": {"900 K": 0.0011}, "undoped_conductivity_over_relaxation_time_by_axis_1e18_per_ohm_m_s": {"a": {"900 K": 0.00073}, "c": {"900 K": 0.0018}}, "undoped_carriers_of_each_sign_per_cm3": {"900 K": 2.9e+16}, "fermi_level_above_the_conduction_band_bottom_eV": {"300 K": [-0.12, -0.06, 0.02, 0.25], "600 K": [-0.27, -0.15, -0.02, 0.25], "900 K": [-0.44, -0.26, -0.07, 0.25]}, "conductivity_mass_in_electron_masses": {"300 K": [1.3, 1.3, 1.2, 0.91], "600 K": [1.1, 1.1, 1.1, 0.9], "900 K": [1.0, 1.0, 1.0, 0.89]}, "seebeck_mass_in_electron_masses": {"300 K": [2.1, 2.1, 1.9, 1.2], "600 K": [1.7, 1.7, 1.6, 1.2], "900 K": [1.5, 1.5, 1.4, 1.1]}, "highest_power_factor_over_relaxation_time_1e10_W_per_m_K2_s": {"300 K": 8.8, "600 K": 20, "900 K": 33}, "doping_at_that_power_factor_per_cm3": {"300 K": 2e+20, "600 K": 3e+20, "900 K": 5e+20}, "seebeck_coefficient_at_that_power_factor_microvolt_per_K": {"300 K": -152, "600 K": -153, "900 K": -155}, "gap_of_these_bands_eV": 1.56}, "structure": {"cell": {"a": 3.567, "c": 8.732}, "sites": [["Hg", "3a", 0.2426, 0, "2/3"], ["O", "3b", 0.537, 0, "1/6"]], "relaxed_in": "r²SCAN+rVV10", "starting_structure": "a calculated one from the Materials Project"}, "ground_state": {"method": "r²SCAN+rVV10", "program": "dft", "energy_above_hull_meV_per_atom": 0, "magnetic_order": "none"}, "notes_on_the_results": {"notes": ["The bands have a gap of 1.56 eV, against a gap of 1.58 eV without spin–orbit coupling.", "Within 0.3 eV of their bottom, the conduction bands have minima at Γ (one valley).", "The sums count the calculated bands' states within 1.2 eV of the band edges, with BoltzTraP2's limit on the Fermi function's argument (fd._FD_XMAX) set to 60. For the second set, our script finds the mean squared velocity at each energy in bins of 0.005 meV, on up to eight randomly shifted k-meshes.", "BoltzTraP2 interpolated the bands from 445 k-points that symmetry leaves distinct, and misses further points near the edges by about 1 meV. The crystal's lattice planes lie up to 8.7 Å apart, so each k-point near a band edge was put on a line of 20 across the zone, at right angles to those planes. As a check, the sums were repeated with lines of half as many, and with a Fourier series that is smoother from one line to the next, each time with other random shifts. That changes the given tables of Seebeck coefficients and conductivities by 4% or less, with a coefficient's size taken as at least 86 μV/K and at most 500.", "The undoped values hang on the gap, and the coefficient above all on the assumption that electrons and holes have the same relaxation time. At 900 K they hold only for a perfect crystal, since a real one's defects can outnumber so few carriers. At 300 and 600 K so few carriers cross the gap that they aren't given."]}, "run_times": {"this_property": ["r²SCAN single point, 2 runs (6 atoms): 4 s (144 k-points) and 8 s (540 k-points) on 4 vCPUs (AMD EPYC).", "r²SCAN single point with band energies, 3 runs (6 atoms, 144 k-points): from 5 s (bands at 21 k-points) to 9 s (bands at 70 k-points) on 4 vCPUs (AMD EPYC), summing to 19 s.", "r²SCAN+SOC single point with band energies, 2 runs (6 atoms, 144 k-points): 11 s (bands at 60 k-points) and 29 s (bands at 106 k-points) on 16 vCPUs (AMD EPYC).", "r²SCAN+SOC single point with band energies, 2 runs (6 atoms, 144 k-points): 4.3 min (bands at 163 k-points) and 4.5 min (bands at 162 k-points) on 4 vCPUs (Intel Xeon).", "BoltzTraP2, band interpolation and Boltzmann transport, 3 runs (6 atoms, 12 bands): from 29 s (230 irreducible k-points) to 47 s (445 irreducible k-points) on 4 vCPUs (AMD EPYC), summing to 1.9 min.", "BoltzTraP2, band interpolation and search for valleys (6 atoms, 12 bands, 126 irreducible k-points): 2 s on 4 vCPUs (AMD EPYC).", "Together these used 56 vCPU-minutes."]}}